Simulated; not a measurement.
{"formula": "CaSnP4O12", "space_group": "C2/c", "property": "Mössbauer parameters", "of": {"nucleus": "119Sn"}, "method": {"name": "r²SCAN", "program": "dft", "known_error": "In our tests its isomer shifts missed 27 measured ones by 0.12 mm/s on average, and its splittings were typically a quarter off, and too large for tin(II)."}, "notes": ["The parameters are for atoms at rest. Velocities are for the γ ray of 23.87 keV. The splitting has the sign of eQVzz, for the excited level's tabulated quadrupole moment Q of −132 mb (Stone, IAEA, INDC(NDS)-0833, 2021).", "The isomer shift is against CaSnO₃ or SnO₂, from the density at the nucleus by a straight line that is fitted to the measured shifts of 27 sites. How well it ranks similar crystals hasn't been tested.", "Spin–orbit coupling is left out, which can move the gradients at and beside Sn. In our tests it moved some heavy elements' by next to nothing, and Bi's in Bi₂Se₃ by over half.", "Where the asymmetry is near 1, the signs and Vzz's axis say little.", "The remaining notes are on the crystal's structure and ground state.", "The gap in r²SCAN is typically 20 to 30% too narrow, by our tests.", "With spin–orbit coupling a gap in r²SCAN is usually too narrow, so it needn't be nearer the real one than the gap without."], "caution": "The crystal's structure or ground state is in some doubt; see the notes after the results.", "structure": {"cell": {"a": 12.969, "b": 8.772, "c": 11.064, "beta": 120.56}, "sites": [["Ca", "4e", 0, 0.5277, 0.25], ["Sn", "4c", 0.25, 0.25, 0], ["P", "8f", 0.005, 0.231, 0.4782], ["P", "8f", 0.184, 0.0057, 0.68], ["O", "8f", 0.0321, 0.2687, 0.9164], ["O", "8f", 0.0429, 0.3561, 0.4205], ["O", "8f", 0.1022, 0.1425, 0.1523], ["O", "8f", 0.1069, 0.1029, 0.5397], ["O", "8f", 0.2065, 0.4554, 0.8232], ["O", "8f", 0.1998, 0.0846, 0.8061]], "relaxed_in": "r²SCAN", "starting_structure": "a calculated one from the Materials Project"}, "values": {"sites": {"Sn": {"isomer_shift_mm_per_s": 4.67, "quadrupole_splitting_mm_per_s": 0.16, "Vzz_1e21_V_per_m2": -1.76, "asymmetry": 0.9, "Vzz_axis": "at 54° to its shortest bond (to O)"}}}, "ground_state": {"method": "r²SCAN", "program": "dft", "energy_above_hull_meV_per_atom": 56, "magnetic_order": "none"}, "notes_on_the_results": {"notes": ["By Löwdin's projections, Sn's valence shell holds 1.91 s and 0.99 p electrons, of which the p orbital along the axis of Vzz holds 0.34 electrons, and the two across it 0.32 each on average. These counts move charge from anions to cations, so they compare only between sites with like neighbours, and to about 0.03 electron. In our tests an imbalance of under 0.2 electron followed the gradient poorly. In a few test crystals an s electron was worth about +3.6 mm/s of shift, and a p electron −0.4.", "The remaining notes are on the crystal's structure and ground state.", "The crystal's relaxation moved far from the starting structure."]}, "run_times": {"this_property": ["r²SCAN single point with electric field gradients (36 atoms, 75 k-points): 13 s on 16 vCPUs (AMD EPYC).", "r²SCAN single point (36 atoms, 75 k-points): 25 s on 16 vCPUs (AMD EPYC).", "Together these used 10 vCPU-minutes."]}}